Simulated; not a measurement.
{"formula": "Cu2SiSe3", "space_group": "Cc", "property": "point defect", "of": {"defect": "interstitial Cu"}, "method": {"name": "HSE06 supercell at one k-point, with the atoms held where r²SCAN left them after a search in PBEsol, and corrected for its size", "program": "VASP 6.6.1, with our DFT code for the band gap and the permittivities, and pydefect 0.10.1 for the correction", "known_error": "This sort of defect wasn't checked systematically, but donors' levels deeper than 0.1 eV were 0.3 eV from measured ones on average, and anion vacancies' 0.5 eV."}, "notes": ["Charges from +3 to −1 were calculated, in a supercell of 48 atoms whose images lie 10.2 Å apart. There, at one mean-value k-point, away from Γ, VASP relaxed nine defect structures with PBEsol, and then, with r²SCAN, the best at each charge that the defect held. A relaxation stops, often at its first step in the second functional, once it is predicted to gain under 4 meV more in the first or 8 meV in the second, and that gain is counted. One that runs out of steps may have up to 50 meV left. The size correction (after Kumagai and Oba) uses a static permittivity of 11.2 to 13.8 by axis.", "Where Cu has a partly filled d or f shell, its levels are less sure, since its structures and spins are r²SCAN's, and a hybrid too can misplace such a shell.", "Only its likeliest places were calculated, so a lower one may have been missed. Only the nearest neighbours are listed, so longer bonds may be left out.", "The remaining notes are on the crystal's structure and ground state.", "r²SCAN puts Cu's and Ag's filled d levels too high, so such a compound's gap is typically 0.6 to 1.1 eV too narrow, and can close."], "structure": {"cell": {"a": 6.676, "b": 11.727, "c": 6.681, "beta": 108.48}, "sites": [["Cu", "4a", 0, 0.0867, 0], ["Cu", "4a", 0.0088, 0.2548, 0.5013], ["Si", "4a", 0.0262, 0.4151, 0.0227], ["Se", "4a", 0.3828, 0.4152, 0.1217], ["Se", "4a", 0.3876, 0.0786, 0.143], ["Se", "4a", 0.3875, 0.2418, 0.6251]], "relaxed_in": "r²SCAN", "starting_structure": "a calculated one from the Materials Project"}, "values": {"host_band_gap_eV": 1.4, "stable_charges": [1, -1], "further_charges_may_be_stable": true, "transition_levels": [{"charges": "+1/-1", "above_valence_band_eV": 1.25, "below_conduction_band_eV": 0.14}]}, "ground_state": {"method": "r²SCAN", "program": "our DFT code", "energy_above_hull_meV_per_atom": 19, "magnetic_order": "none"}, "notes_on_the_results": {"notes": ["VASP then ran HSE06 on three of the defect's structures and on the perfect cell, with the atoms held. Those are the states that were stable in r²SCAN or might become so, and the hybrid hasn't tested any other charge. The valence-band top is the perfect cell's highest level, moved by r²SCAN's step from its k-point to the true top, and the gap of 1.4 eV is HSE06's by our DFT code.", "As the Fermi level rises through the gap, the defect's charge goes from +1 to −1. (+1/−1) lies 1.25 eV above the valence-band top and 0.14 eV below the conduction-band bottom. It takes more than one electron at once, but there the charge 0 lies 0.07 eV higher, so near that a negative U isn't shown.", "Counting from the valence-band top, the study from r²SCAN's energies, in the same gap, has (+1/−1) at 1.23 eV.", "At a charge of +1, it has 3 Cu at 2.41 to 2.53 Å, 4 Se at 2.58 to 2.76 Å and 1 Si at 2.60 Å. At a charge of −1, it has 1 Si at 2.29 Å, 3 Cu at 2.40 to 2.50 Å and 3 Se at 2.52 to 2.76 Å."]}, "run_times": {"this_property": ["Our DFT code, r²SCAN single point (12 atoms, 36 k-points): 16 s on 4 vCPUs (AMD EPYC).", "Our DFT code, HSE06 single point with band energies (12 atoms, 4×4×4 k-mesh, bands at 1 k-point): 2.0 min on 16 vCPUs (AMD EPYC).", "Our DFT code, r²SCAN single point with band energies (12 atoms, 80 k-points, bands at 4 k-points): 26 s on 4 vCPUs (AMD EPYC).", "Our DFT code, r²SCAN DFPT Γ-point phonons, permittivity and Born charges with their ground state (12 atoms, 180 k-points, 180-point k-mesh for the density and further k-points of its own for the field's response): 3.1 min on 16 vCPUs (AMD EPYC).", "pydefect, finite-size charge corrections, 11 runs: 2 to 3 s each on 4 vCPUs (AMD EPYC), summing to 27 s.", "Its runs, timed or not, include those on the perfect crystal, and the semilocal search for the defect's structures."]}}